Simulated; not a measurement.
{"property": "core-level binding energies and their shifts (XPS)", "molecule": "B(OiPr)3", "molecule_name": "triisopropoxyborane", "structure_from": "One conformer of a single free molecule, which r²SCAN+rVV10 in our DFT code relaxed from the learned potential OrbMol's. Some such vapours are largely dimers, and some of these compounds may never have been made.", "series": ["Core levels of compounds of B, as free molecules, changing the ligands"], "definition": "A binding energy is the energy that takes one electron out of that atom's core shell, with the other electrons relaxed and the nuclei held, as in the main line of an X-ray photoelectron spectrum (XPS). It counts from the vacuum level. A shift is this line less the other, so that a positive one is a higher binding energy. Its initial-state part is the change in the depth of the shell's Kohn–Sham level without a hole, and its final-state part is the rest, which is negative where the hole is better screened. Satellites, multiplets and vibrations are left out.", "method": "Plane-wave PAW DFT in VASP 6.6.1, in r²SCAN, HSE06, RPBE and PBEsol, all on that one structure, with a cutoff of 450 eV, real-space projectors, Gaussian smearing of 0.05 eV and a cube 19 Å wide, with the Coulomb kernel cut off. The PAW files are B, C, O and H. Each energy is the difference of two self-consistent total energies, with and without the hole (ΔSCF). The hole is spherical and has no spin, and the rest of the core is frozen. The runs have no spin. The electron leaves the molecule. With a hole the bands' fillings are held, with few or no empty bands, so VASP's warnings of too few bands and of their order are expected. The energy is minimised until a step gains under 3 meV, or for at most 40 steps (twice, if those still gain over 30), in PBEsol from the ground state's orbitals, and then in each other functional from the last one's. That aims at the state which grows out of the ground state, though where the hole pulls an empty level down, electrons can drift into it. Charges are Bader's, from critic2, and count the hole's own. They're only a rough guide to a shift, since a hole makes its atom's basin swell, and the border between two atoms of one element moves easily.", "scale": "The calculation gives only differences, so each functional is made to match one measured line of each element, which no shift depends on: B 1s at 199.98 eV in BCl3 gas (as given by Beach, 1985); C 1s at 290.84 eV in CH4 gas (as given by Wang and Chong, 2025); O 1s at 539.9 eV in H2O gas (as given by Ozaki et al., 2016).", "known_errors": "Our lab check was on free molecules. r²SCAN missed 90 measured shifts between two gases or two atoms of one by 0.14 eV on average, or 7% of their mean size (HSE06 by 0.16 eV, RPBE by 0.21 eV and PBEsol by 0.17 eV), and by 0.8 at most, and had the right sign in 86 of the 86 of 0.2 eV or more. That met our own marks. On the molecules by which we chose the PAW files, r²SCAN's shifts differed on average from those of all-electron PySCF, whose whole core relaxes, by 0.10 eV for B (3%; 5 molecules; 0.12 eV in the final-state part alone), 0.05 eV for C (1%; 10 molecules; 0.03 eV in the final-state part alone) and 0.03 eV for O (2%; 8 molecules; 0.05 eV in the final-state part alone). A line also depends on its structure: bonds 0.02 Å shorter moved one molecule's Hf 4f by 0.22 eV.", "lines": [{"line": "B 1s", "atom": "B1", "which_is": "B bonded to 3 O", "atoms_like_it_with_itself": 1, "bond_lengths_ang": {"O": [1.37, 1.37, 1.37]}, "binding_energy_eV": {"r²SCAN": 197.4, "HSE06": 197.32, "RPBE": 197.41, "PBEsol": 197.41}, "shifts": [{"from": "free BCl3's B bonded to 3 Cl", "eV": {"r²SCAN": -2.58, "HSE06": -2.66, "RPBE": -2.57, "PBEsol": -2.57}, "initial-state_part_in_r²SCAN_eV": -3.02, "final-state_part_in_r²SCAN_eV": 0.44}], "in_r²SCAN": {"bader_charge_without_and_with_the_hole_e": [2.35, 2.06]}}, {"line": "C 1s", "atom": "C2", "which_is": "C bonded to 3 H and C", "atoms_like_it_with_itself": 6, "bond_lengths_ang": {"H": [1.09, 1.09, 1.09], "C": [1.52]}, "binding_energy_eV": {"r²SCAN": 290.3, "HSE06": 290.31, "RPBE": 290.25, "PBEsol": 290.32}, "shifts": [{"from": "free CH4's C bonded to 4 H", "eV": {"r²SCAN": -0.54, "HSE06": -0.53, "RPBE": -0.59, "PBEsol": -0.52}, "initial-state_part_in_r²SCAN_eV": 0.15, "final-state_part_in_r²SCAN_eV": -0.69}], "in_r²SCAN": {"bader_charge_without_and_with_the_hole_e": [-0.04, -1.1]}}, {"line": "C 1s", "atom": "C3", "which_is": "C bonded to H, O and 2 C", "atoms_like_it_with_itself": 3, "bond_lengths_ang": {"H": [1.09], "O": [1.44], "C": [1.51, 1.52]}, "binding_energy_eV": {"r²SCAN": 291.91, "HSE06": 291.97, "RPBE": 291.79, "PBEsol": 291.95}, "shifts": [{"from": "free CH4's C bonded to 4 H", "eV": {"r²SCAN": 1.07, "HSE06": 1.13, "RPBE": 0.95, "PBEsol": 1.11}, "initial-state_part_in_r²SCAN_eV": 1.98, "final-state_part_in_r²SCAN_eV": -0.91}], "in_r²SCAN": {"bader_charge_without_and_with_the_hole_e": [0.52, -0.6]}}, {"line": "O 1s", "atom": "O4", "which_is": "O bonded to B and C", "atoms_like_it_with_itself": 3, "bond_lengths_ang": {"B": [1.37], "C": [1.44]}, "binding_energy_eV": {"r²SCAN": 537.63, "HSE06": 537.63, "RPBE": 537.52, "PBEsol": 537.75}, "shifts": [{"from": "free H2O's O bonded to 2 H", "eV": {"r²SCAN": -2.26, "HSE06": -2.27, "RPBE": -2.38, "PBEsol": -2.15}, "initial-state_part_in_r²SCAN_eV": -0.31, "final-state_part_in_r²SCAN_eV": -1.95}], "in_r²SCAN": {"bader_charge_without_and_with_the_hole_e": [-1.38, -0.78]}}], "agreement_of_the_functionals": {"shifts_whose_sign_they_agree_on": 4, "shifts_whose_sign_they_disagree_on": 0, "their_mean_span": "0.14 eV, or 9% of the shifts' mean size"}, "structure": {"about": "In Å. The atoms with lines are numbered.", "atoms": ["B1 0.00 0.00 0.00", "C2 -1.04 2.97 -0.33", "C3 2.44 -0.01 0.07", "O4 1.19 0.55 -0.38", "C -1.18 1.75 -1.23", "C -2.47 1.75 -2.02", "O -1.17 0.56 -0.42", "H -1.88 3.00 0.38", "H -1.05 3.88 -0.92", "H -0.11 2.93 0.23", "H -0.32 1.71 -1.91", "H -2.52 2.63 -2.66", "H -2.54 0.86 -2.64", "H -3.32 1.77 -1.34", "C 2.76 0.52 1.46", "C 3.49 0.37 -0.95", "H 1.97 0.24 2.16", "H 3.70 0.11 1.82", "H 2.84 1.61 1.43", "H 2.33 -1.10 0.11", "H 4.46 -0.05 -0.67", "H 3.22 -0.01 -1.94", "H 3.58 1.45 -1.01", "C -1.00 -3.17 1.47", "C -1.26 -1.70 1.21", "C -1.77 -0.97 2.44", "O -0.02 -1.12 0.78", "H -0.26 -3.28 2.26", "H -1.92 -3.67 1.79", "H -0.63 -3.66 0.58", "H -1.99 -1.59 0.40", "H -1.03 -1.04 3.24", "H -1.93 0.09 2.21", "H -2.71 -1.40 2.78"]}, "run_times": ["the ground state of a molecule in VASP, in PBEsol and then RPBE and then r²SCAN and then HSE06 (34 atoms): 399 s on 16 vCPUs (AMD EPYC).", "a core hole of a molecule in VASP, in PBEsol and then RPBE and then r²SCAN and then HSE06, 4 runs (34 atoms): 300 to 378 s each on 16 vCPUs (AMD EPYC)."]}